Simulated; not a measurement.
{"formula": "Hf2NbPd", "space_group": "P4/mmm", "property": "optical response and colour of a metal", "method": {"name": "r²SCAN", "program": "dft", "known_error": "In our tests on 21 metals, its reflectance near 633 nm missed the measured one by 4 percentage points in the median, but by 19 to 28 in copper, TiN and AuAl₂, and in an earlier test by 38 in VN."}, "notes": ["The spectrum is that of independent particles, without local fields or spin–orbit coupling. The free electrons' damping isn't calculated, but taken as 0.1 eV. The transitions between bands are smeared by 0.1 eV, and their lifetimes, which would smooth peaks and dips, are left out.", "A reflectance is a flat surface's at normal incidence, and the colour is that of its mirror reflection in daylight. They and ε are means over polarisations. The film is free-standing and has that mean ε, and the sunlight is AM1.5G. The sphere is far smaller than the wavelength, and a value for a range is a mean over photon energy.", "The lowest plasmon is taken as the first energy at which ε₁ rises through zero with an ε₂ under 2, or under 5 if that zero is sharp. The strongest peak of energy loss can lie far higher. Over 8 eV ε₁ often grazes zero, so the plasmon can be many eV wide, and another zero could have counted. Its energy hasn't been tested against measurement."], "structure": {"cell": {"a": 3.335, "c": 6.776}, "sites": [["Hf", "2g", 0, 0, 0.2528], ["Nb", "1c", 0.5, 0.5, 0], ["Pd", "1d", 0.5, 0.5, 0.5]], "relaxed_in": "r²SCAN", "starting_structure": "a calculated one from the Alexandria database"}, "values": {"unscreened_plasma_energy_of_free_electrons_eV": 5.36, "least_unscreened_plasma_energy_over_polarisations_eV": 4.04, "polarisation_of_plasmon_and_onset": "across c", "lowest_plasmon_eV": 12.57, "interband_onset_eV": null, "reflectance_percent": {"450 nm": 51, "550 nm": 62, "633 nm": 61, "650 nm": 61}, "permittivity_at_633_nm": {"ε1": -6.8, "ε2": 22}, "interband_ε2": {"0.5 eV": 62, "0.75 eV": 60, "1 eV": 42, "1.25 eV": 36, "1.5 eV": 24, "2 eV": 22, "3 eV": 11, "5 eV": 12}, "plasmonic_quality_−ε1/ε2_at_633_nm": 0.3, "colour_CIELAB": {"L*": 82, "a*": -4, "b*": 8, "C*": 9}, "sunlight_absorbed_by_an_opaque_piece_percent": 36, "daylight_through_a_10_nm_film_percent": 23, "width_of_hyperbolic_range_eV": 0.0, "absorption_of_a_small_sphere_in_water_um2_per_um3": {"400 to 700 nm": 18, "700 to 1350 nm": 4.5}, "mean_interband_ε2_from_800_to_2500_nm": 44}, "ground_state": {"method": "r²SCAN", "program": "dft", "energy_above_hull_meV_per_atom": 44, "magnetic_order": "none"}, "notes_on_the_results": {"notes": ["The free electrons' plasma energy is 5.36 eV (5.9 across c and 4.0 along c). The plasmon is given for light polarised across c, where the crystal conducts best. That polarisation's ε₁ first rises through zero at 3.32 eV, but with an ε₂ of 8.3 that is too damped to count as a plasmon. The lowest zero that is sharp, or has little loss, is the plasmon at 12.57 eV.", "Up to 8 eV, the mean ε₂ of the transitions between bands has a local peak of 14 at 4.6 eV. For light polarised across c, the ε₂ of the transitions between bands is already over 1 at 0.3 eV, the lowest energy that is looked at, so no onset is given. A clear window, in which it stays under 1 just above the plasmon, is looked for only where the plasmon lies under 5 eV.", "At 633 nm, by axis, ε is −9.8 + 26i across c and −0.74 + 16i along c. Depending on the polarisation, it reflects 65% across c and 51% along c, a contrast of 15 points by the unrounded values.", "The absorption of a small sphere of it in water has no strong, clear peak between 0.5 and 5 eV, but rises to 43 μm² per μm³ by 5 eV. The sphere's plasmon needs ε₁ near −3.5 and a small ε₂.", "From 2.01 eV to 3.32 eV, ε₁ is negative for one polarisation and positive for another, and that is the widest of several such stretches. But to count as hyperbolic it has to be larger in size than ε₂ in both, and no such range is 0.05 eV wide. Within that stretch it comes nearest at 3.05 eV, where ε is −2.3 + 9.0i across c and 3.5 + 14i along c."]}, "run_times": {"this_property": ["r²SCAN single point with independent-particle optics (4 atoms, 810 k-points, 405-point k-mesh for the optics, 86 bands, k·p interpolation between the k-points): 39 s on 4 vCPUs (AMD EPYC)."]}}